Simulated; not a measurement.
{"material": "amorphous Nd₀.₉Si₀.₁O₁.₅₅ on GaN", "family": "amorphous insulators on GaN and silicon carbide", "design": {"channel": "GaN", "host": "Nd", "guest": "Si", "share": 0.1, "nitrogen": 0}, "what": "one periodic stack of amorphous Nd₀.₉Si₀.₁O₁.₅₅ and GaN(0001), with two interfaces", "formula": "Ga120Nd36H18N120O71Si4", "method": "Quenched from the melt with the learned potential PET-MAD, and partly relaxed in r²SCAN (our DFT code) with the channel's inner planes held. The barriers use this stack's line-up, HSE06 edges for the channel, and dielectric-dependent PBE0 edges for the vibrating glass. The channel is two mirrored halves, whose backs are capped with hydrogen and face each other across a gap.", "check_against_measurements": {"summary": "Barriers for holes were compared with 18 photoemission values from three groups, mostly of simple oxides on GaN. A change of insulator within one group's values was 0.63 eV off, against 1.03 eV for predicting no change, but among the metal oxides alone it was hardly better than predicting no change. Barriers for electrons failed the same check (1.6 eV off, no better than no change), and oxynitrides, the interface's own dipole and the other properties are unchecked.", "properties": {"barrier for holes": {"bar": "missed, with an error in a change of 0.63 eV, where 0.5 was allowed and predicting no change gives 1.03", "least_change_taken_as_resolved": "0.65 eV"}}, "failed": {"barrier for electrons": "an error in a change of 1.63 eV, against a bar of 0.50 and 1.60 for predicting no change"}}, "known_limit": "Against 12 measured cases on GaN and SiC, ten of this method's conduction edges were within about 0.8 eV, as often high as low. MgO's was about 3 eV too low, and that of an oxide of Al and Ti 1.5 eV too high. So a change in the barrier for electrons between insulators was no better than predicting none. Where our DFT code holds a lanthanide's 4f shell in the core, it uses pslibrary's PAW files with an added f projector. That projector was set by agreement with VASP, so a repeat in VASP isn't wholly independent.", "caveats": ["The learned potential treated Nd as La. DFT has Nd with its 4f shell in the core, so the edges leave out any 4f levels.", "By our own rule, a cell is partly crystallised if its cations' strongest Bragg peak is over half a perfect crystal's. Glassy ones have 0.15 to 0.4 of it, and some lie between.", "The hybrid's gaps of these glasses can miss those of real films by about 2 eV either way. Silica's is 9.9 eV against a measured 8.9 (Afanas'ev and Stesmans, 2000), and MgO's barriers on GaN are 2.3 eV for holes and 0.1 for electrons, against a measured 1.2 and 2.8 (Supardan and colleagues, 2019)."], "quench_ps": 13.8, "partly_crystallised": false, "strongest_bragg_peak_of_the_cations": 0.457, "barriers_ev": {"electrons": 2.409, "holes": -0.272}, "r2scan_gap_at_one_k_point_ev": 1.527, "largest_force_left_ev_angstrom": 0.51, "structure_from_learned_potential": {"lattice_angstrom": [[9.567, 5.524, 0.0], [-9.567, 5.524, 0.0], [0.0, 0.0, 49.353]], "sites_fractional": [["Ga", 0.0029, 0.5032, 0.5598], ["Ga", 0.1769, 0.8351, 0.5698], ["Ga", 0.9967, 0.998, 0.5698], ["Ga", 0.1694, 0.333, 0.5616], ["Ga", 0.3291, 0.6582, 0.5689], ["Ga", 0.3316, 0.1638, 0.5698], ["Ga", 0.506, 0.5004, 0.5607], ["Ga", 0.6648, 0.8332, 0.5722], ["Ga", 0.5046, 0.0053, 0.5699], ["Ga", 0.6714, 0.3335, 0.5682], ["Ga", 0.8464, 0.671, 0.5688], ["Ga", 0.8345, 0.1695, 0.5699], ["N", 0.1701, 0.6678, 0.5542], ["N", 0.3385, 0.0034, 0.5555], ["N", 0.1653, 0.1646, 0.5557], ["N", 0.3373, 0.4979, 0.5538], ["N", 0.4971, 0.8304, 0.5572], ["N", 0.5011, 0.3307, 0.5556], ["N", 0.6736, 0.6697, 0.5567], ["N", 0.8303, 0.9997, 0.5567], ["N", 0.6707, 0.1683, 0.5552], ["N", 0.8348, 0.5005, 0.5541], ["N", 0.0097, 0.8387, 0.5558], ["N", 0.0037, 0.3351, 0.5546], ["Ga", 0.1693, 0.6699, 0.5146], ["Ga", 0.3345, 0.0, 0.5163], ["Ga", 0.1664, 0.1636, 0.5154], ["Ga", 0.3337, 0.5014, 0.5137], ["Ga", 0.5007, 0.8343, 0.5171], ["Ga", 0.4996, 0.3302, 0.5152], ["Ga", 0.6703, 0.6706, 0.5156], ["Ga", 0.8327, 0.9997, 0.5169], ["Ga", 0.6666, 0.1658, 0.516], ["Ga", 0.8311, 0.5001, 0.5145], ["Ga", 0.0024, 0.8347, 0.5164], ["Ga", 0.9983, 0.3312, 0.514], ["N", 0.0, 0.5, 0.5029], ["N", 0.1667, 0.8333, 0.5029], ["N", 0.0, 0.0, 0.5029], ["N", 0.1667, 0.3333, 0.5029], ["N", 0.3333, 0.6667, 0.5029], ["N", 0.3333, 0.1667, 0.5029], ["N", 0.5, 0.5, 0.5029], ["N", 0.6667, 0.8333, 0.5029], ["N", 0.5, 0.0, 0.5029], ["N", 0.6667, 0.3333, 0.5029], ["N", 0.8333, 0.6667, 0.5029], ["N", 0.8333, 0.1667, 0.5029], ["Ga", 0.0, 0.5, 0.4633], ["Ga", 0.1667, 0.8333, 0.4633], ["Ga", 0.0, 0.0, 0.4633], ["Ga", 0.1667, 0.3333, 0.4633], ["Ga", 0.3333, 0.6667, 0.4633], ["Ga", 0.3333, 0.1667, 0.4633], ["Ga", 0.5, 0.5, 0.4633], ["Ga", 0.6667, 0.8333, 0.4633], ["Ga", 0.5, 0.0, 0.4633], ["Ga", 0.6667, 0.3333, 0.4633], ["Ga", 0.8333, 0.6667, 0.4633], ["Ga", 0.8333, 0.1667, 0.4633], ["N", 0.1667, 0.6667, 0.4503], ["N", 0.3333, 1.0, 0.4503], ["N", 0.1667, 0.1667, 0.4503], ["N", 0.3333, 0.5, 0.4503], ["N", 0.5, 0.8333, 0.4503], ["N", 0.5, 0.3333, 0.4503], ["N", 0.6667, 0.6667, 0.4503], ["N", 0.8333, 1.0, 0.4503], ["N", 0.6667, 0.1667, 0.4503], ["N", 0.8333, 0.5, 0.4503], ["N", 0.0, 0.8333, 0.4503], ["N", 1.0, 0.3333, 0.4503], ["Ga", 0.1667, 0.6667, 0.4106], ["Ga", 0.3333, 1.0, 0.4106], ["Ga", 0.1667, 0.1667, 0.4106], ["Ga", 0.3333, 0.5, 0.4106], ["Ga", 0.5, 0.8333, 0.4106], ["Ga", 0.5, 0.3333, 0.4106], ["Ga", 0.6667, 0.6667, 0.4106], ["Ga", 0.8333, 1.0, 0.4106], ["Ga", 0.6667, 0.1667, 0.4106], ["Ga", 0.8333, 0.5, 0.4106], ["Ga", 0.0, 0.8333, 0.4106], ["Ga", 1.0, 0.3333, 0.4106], ["N", 0.0, 0.5, 0.3977], ["N", 0.1667, 0.8333, 0.3977], ["N", 0.0, 0.0, 0.3977], ["N", 0.1667, 0.3333, 0.3977], ["N", 0.3333, 0.6667, 0.3977], ["N", 0.3333, 0.1667, 0.3977], ["N", 0.5, 0.5, 0.3977], ["N", 0.6667, 0.8333, 0.3977], ["N", 0.5, 0.0, 0.3977], ["N", 0.6667, 0.3333, 0.3977], ["N", 0.8333, 0.6667, 0.3977], ["N", 0.8333, 0.1667, 0.3977], ["Ga", 0.0, 0.5, 0.358], ["Ga", 0.1667, 0.8333, 0.358], ["Ga", 0.0, 0.0, 0.358], ["Ga", 0.1667, 0.3333, 0.358], ["Ga", 0.3333, 0.6667, 0.358], ["Ga", 0.3333, 0.1667, 0.358], ["Ga", 0.5, 0.5, 0.358], ["Ga", 0.6667, 0.8333, 0.358], ["Ga", 0.5, 0.0, 0.358], ["Ga", 0.6667, 0.3333, 0.358], ["Ga", 0.8333, 0.6667, 0.358], ["Ga", 0.8333, 0.1667, 0.358], ["N", 0.1667, 0.6667, 0.345], ["N", 0.3333, 1.0, 0.345], ["N", 0.1667, 0.1667, 0.345], ["N", 0.3333, 0.5, 0.345], ["N", 0.5, 0.8333, 0.345], ["N", 0.5, 0.3333, 0.345], ["N", 0.6667, 0.6667, 0.345], ["N", 0.8333, 1.0, 0.345], ["N", 0.6667, 0.1667, 0.345], ["N", 0.8333, 0.5, 0.345], ["N", 0.0, 0.8333, 0.345], ["N", 1.0, 0.3333, 0.345], ["H", 0.3333, 1.0, 0.3244], ["H", 0.1667, 0.1667, 0.3244], ["H", 0.3333, 0.5, 0.3244], ["H", 0.5, 0.8333, 0.3244], ["H", 0.6667, 0.6667, 0.3244], ["H", 0.6667, 0.1667, 0.3244], ["H", 0.8333, 0.5, 0.3244], ["H", 0.0, 0.8333, 0.3244], ["H", 1.0, 0.3333, 0.3244], ["Ga", 0.0118, 0.4929, 0.0003], ["Ga", 0.166, 0.8301, 0.9989], ["Ga", 0.998, 0.9954, 0.0101], ["Ga", 0.1686, 0.335, 0.0076], ["Ga", 0.3389, 0.6747, 0.999], ["Ga", 0.3278, 0.1593, 0.9987], ["Ga", 0.5032, 0.4946, 0.9968], ["Ga", 0.6632, 0.8249, 0.0002], ["Ga", 0.5004, 0.0091, 0.9986], ["Ga", 0.6791, 0.3351, 0.9972], ["Ga", 0.8336, 0.6652, 0.0002], ["Ga", 0.8429, 0.1581, 0.0003], ["N", 0.1712, 0.6664, 0.0128], ["N", 0.3294, 0.9969, 0.013], ["N", 0.1661, 0.1661, 0.0145], ["N", 0.3379, 0.5029, 0.0112], ["N", 0.5034, 0.8402, 0.0122], ["N", 0.5027, 0.3266, 0.0107], ["N", 0.6638, 0.6594, 0.013], ["N", 0.8278, 0.9881, 0.0149], ["N", 0.6769, 0.1679, 0.0116], ["N", 0.8433, 0.5005, 0.0118], ["N", 0.0016, 0.8302, 0.014], ["N", 0.9995, 0.3258, 0.0153], ["Ga", 0.1676, 0.6669, 0.0524], ["Ga", 0.333, 0.9993, 0.0523], ["Ga", 0.1692, 0.1674, 0.0549], ["Ga", 0.3372, 0.5036, 0.0528], ["Ga", 0.5005, 0.8352, 0.0521], ["Ga", 0.5013, 0.3327, 0.0513], ["Ga", 0.6663, 0.6656, 0.0524], ["Ga", 0.8297, 0.9986, 0.0544], ["Ga", 0.6673, 0.1672, 0.0518], ["Ga", 0.834, 0.4992, 0.052], ["Ga", 0.0004, 0.8296, 0.054], ["Ga", 0.998, 0.3327, 0.0544], ["N", 0.0, 0.5, 0.0656], ["N", 0.1667, 0.8333, 0.0656], ["N", 0.0, 0.0, 0.0656], ["N", 0.1667, 0.3333, 0.0656], ["N", 0.3333, 0.6667, 0.0656], ["N", 0.3333, 0.1667, 0.0656], ["N", 0.5, 0.5, 0.0656], ["N", 0.6667, 0.8333, 0.0656], ["N", 0.5, 0.0, 0.0656], ["N", 0.6667, 0.3333, 0.0656], ["N", 0.8333, 0.6667, 0.0656], ["N", 0.8333, 0.1667, 0.0656], ["Ga", 0.0, 0.5, 0.1052], ["Ga", 0.1667, 0.8333, 0.1052], ["Ga", 0.0, 0.0, 0.1052], ["Ga", 0.1667, 0.3333, 0.1052], ["Ga", 0.3333, 0.6667, 0.1052], ["Ga", 0.3333, 0.1667, 0.1052], ["Ga", 0.5, 0.5, 0.1052], ["Ga", 0.6667, 0.8333, 0.1052], ["Ga", 0.5, 0.0, 0.1052], ["Ga", 0.6667, 0.3333, 0.1052], ["Ga", 0.8333, 0.6667, 0.1052], ["Ga", 0.8333, 0.1667, 0.1052], ["N", 0.1667, 0.6667, 0.1182], ["N", 0.3333, 1.0, 0.1182], ["N", 0.1667, 0.1667, 0.1182], ["N", 0.3333, 0.5, 0.1182], ["N", 0.5, 0.8333, 0.1182], ["N", 0.5, 0.3333, 0.1182], ["N", 0.6667, 0.6667, 0.1182], ["N", 0.8333, 1.0, 0.1182], ["N", 0.6667, 0.1667, 0.1182], ["N", 0.8333, 0.5, 0.1182], ["N", 0.0, 0.8333, 0.1182], ["N", 1.0, 0.3333, 0.1182], ["Ga", 0.1667, 0.6667, 0.1579], ["Ga", 0.3333, 1.0, 0.1579], ["Ga", 0.1667, 0.1667, 0.1579], ["Ga", 0.3333, 0.5, 0.1579], ["Ga", 0.5, 0.8333, 0.1579], ["Ga", 0.5, 0.3333, 0.1579], ["Ga", 0.6667, 0.6667, 0.1579], ["Ga", 0.8333, 1.0, 0.1579], ["Ga", 0.6667, 0.1667, 0.1579], ["Ga", 0.8333, 0.5, 0.1579], ["Ga", 0.0, 0.8333, 0.1579], ["Ga", 1.0, 0.3333, 0.1579], ["N", 0.0, 0.5, 0.1708], ["N", 0.1667, 0.8333, 0.1708], ["N", 0.0, 0.0, 0.1708], ["N", 0.1667, 0.3333, 0.1708], ["N", 0.3333, 0.6667, 0.1708], ["N", 0.3333, 0.1667, 0.1708], ["N", 0.5, 0.5, 0.1708], ["N", 0.6667, 0.8333, 0.1708], ["N", 0.5, 0.0, 0.1708], ["N", 0.6667, 0.3333, 0.1708], ["N", 0.8333, 0.6667, 0.1708], ["N", 0.8333, 0.1667, 0.1708], ["Ga", 0.0, 0.5, 0.2105], ["Ga", 0.1667, 0.8333, 0.2105], ["Ga", 0.0, 0.0, 0.2105], ["Ga", 0.1667, 0.3333, 0.2105], ["Ga", 0.3333, 0.6667, 0.2105], ["Ga", 0.3333, 0.1667, 0.2105], ["Ga", 0.5, 0.5, 0.2105], ["Ga", 0.6667, 0.8333, 0.2105], ["Ga", 0.5, 0.0, 0.2105], ["Ga", 0.6667, 0.3333, 0.2105], ["Ga", 0.8333, 0.6667, 0.2105], ["Ga", 0.8333, 0.1667, 0.2105], ["N", 0.1667, 0.6667, 0.2235], ["N", 0.3333, 1.0, 0.2235], ["N", 0.1667, 0.1667, 0.2235], ["N", 0.3333, 0.5, 0.2235], ["N", 0.5, 0.8333, 0.2235], ["N", 0.5, 0.3333, 0.2235], ["N", 0.6667, 0.6667, 0.2235], ["N", 0.8333, 1.0, 0.2235], ["N", 0.6667, 0.1667, 0.2235], ["N", 0.8333, 0.5, 0.2235], ["N", 0.0, 0.8333, 0.2235], ["N", 1.0, 0.3333, 0.2235], ["H", 0.3333, 1.0, 0.2441], ["H", 0.1667, 0.1667, 0.2441], ["H", 0.3333, 0.5, 0.2441], ["H", 0.5, 0.8333, 0.2441], ["H", 0.6667, 0.6667, 0.2441], ["H", 0.6667, 0.1667, 0.2441], ["H", 0.8333, 0.5, 0.2441], ["H", 0.0, 0.8333, 0.2441], ["H", 1.0, 0.3333, 0.2441], ["O", 0.8654, 0.8722, 0.9148], ["O", 0.7423, 0.2928, 0.8072], ["Si", 0.059, 0.828, 0.8146], ["O", 0.8461, 0.2175, 0.6608], ["Nd", 0.7268, 0.1568, 0.9396], ["O", 0.053, 0.2478, 0.8105], ["Nd", 0.9421, 0.1045, 0.7711], ["Nd", 0.3238, 0.8528, 0.7883], ["Si", 0.6494, 0.1229, 0.8135], ["O", 0.8683, 0.2168, 0.6055], ["O", 0.9413, 0.7371, 0.6591], ["Nd", 0.0027, 0.4256, 0.8036], ["O", 0.1704, 0.6431, 0.9165], ["O", 0.8846, 0.6702, 0.6044], ["O", 0.147, 0.1161, 0.8593], ["Nd", 0.6378, 0.3974, 0.7053], ["Nd", 0.2421, 0.1491, 0.6982], ["O", 0.5113, 0.0782, 0.7944], ["O", 0.8008, 0.3342, 0.7135], ["Nd", 0.9765, 0.8911, 0.8749], ["O", 0.0483, 0.717, 0.7907], ["Nd", 0.3576, 0.0765, 0.8684], ["O", 0.7243, 0.0398, 0.799], ["O", 0.4843, 0.6571, 0.9198], ["O", 0.8632, 0.5703, 0.9007], ["O", 0.5582, 0.4319, 0.9015], ["Nd", 0.0451, 0.0431, 0.9403], ["O", 0.6512, 0.8178, 0.6091], ["O", 0.3221, 0.1622, 0.6064], ["O", 0.3847, 0.4878, 0.8195], ["Nd", 0.7391, 0.6386, 0.6375], ["O", 0.962, 0.4187, 0.8526], ["O", 0.6856, 0.3526, 0.6046], ["O", 0.2461, 0.526, 0.7786], ["Nd", 0.5121, 0.6442, 0.6883], ["O", 0.4296, 0.8933, 0.7478], ["O", 0.6982, 0.4346, 0.7578], ["O", 0.9196, 0.2916, 0.7628], ["O", 0.1765, 0.9789, 0.9065], ["Nd", 0.357, 0.9175, 0.7052], ["O", 0.405, 0.3977, 0.6991], ["O", 0.6785, 0.5818, 0.8402], ["O", 0.8409, 0.6809, 0.9637], ["O", 0.8302, 0.9807, 0.8603], ["O", 0.0511, 0.7657, 0.8448], ["Nd", 0.2295, 0.4753, 0.9301], ["Nd", 0.4814, 0.2762, 0.9391], ["O", 0.217, 0.9668, 0.8119], ["Nd", 0.9704, 0.5911, 0.9421], ["O", 0.6065, 0.0957, 0.8452], ["Nd", 0.911, 0.8505, 0.6977], ["Nd", 0.8632, 0.3851, 0.634], ["O", 0.092, 0.2337, 0.9171], ["O", 0.3164, 0.0349, 0.6617], ["O", 0.4951, 0.4791, 0.9601], ["Nd", 0.6746, 0.2083, 0.7548], ["Nd", 0.1161, 0.9228, 0.6331], ["O", 0.5542, 0.9141, 0.9273], ["Nd", 0.2346, 0.1991, 0.8164], ["Nd", 0.8481, 0.681, 0.7598], ["O", 0.5149, 0.1492, 0.9043], ["Nd", 0.4951, 0.1872, 0.6333], ["O", 0.1431, 0.8136, 0.9623], ["Nd", 0.4585, 0.5028, 0.8672], ["Nd", 0.5868, 0.4246, 0.8028], ["O", 0.271, 0.1486, 0.9632], ["Nd", 0.4115, 0.8006, 0.6269], ["Nd", 0.3161, 0.8988, 0.9292], ["O", 0.0294, 0.0536, 0.6687], ["O", 0.7122, 0.3526, 0.9594], ["Si", 0.341, 0.5933, 0.8061], ["O", 0.4734, 0.7478, 0.7979], ["O", 0.6794, 0.4077, 0.6566], ["O", 0.6647, 0.6586, 0.7823], ["O", 0.0585, 0.4679, 0.9652], ["O", 0.146, 0.9141, 0.7125], ["O", 0.7206, 0.6361, 0.71], ["Nd", 0.0085, 0.2371, 0.8715], ["O", 0.4947, 0.0608, 0.9633], ["O", 0.6465, 0.8008, 0.9627], ["Nd", 0.3194, 0.4163, 0.747], ["O", 0.2966, 0.6013, 0.6037], ["O", 0.3699, 0.7093, 0.9613], ["O", 0.3559, 0.8712, 0.8788], ["O", 0.7436, 0.0518, 0.7329], ["Nd", 0.6956, 0.6428, 0.9278], ["Nd", 0.9121, 0.222, 0.7069], ["O", 0.3769, 0.3037, 0.777], ["O", 0.1122, 0.2157, 0.7306], ["O", 0.8564, 0.8835, 0.7466], ["O", 0.2204, 0.8308, 0.6055], ["O", 0.9871, 0.9966, 0.6066], ["O", 0.8847, 0.1312, 0.9655], ["O", 0.8074, 0.2208, 0.8961], ["O", 0.4649, 0.1564, 0.7137], ["O", 0.2374, 0.6303, 0.8233], ["O", 0.4066, 0.7741, 0.673], ["Nd", 0.6081, 0.9428, 0.8787], ["O", 0.7233, 0.8126, 0.6651], ["Nd", 0.6088, 0.8287, 0.7558], ["Nd", 0.1657, 0.6408, 0.8688], ["Nd", 0.8401, 0.0272, 0.6367], ["O", 0.4573, 0.6506, 0.73], ["O", 0.9455, 0.8774, 0.8083], ["O", 0.4465, 0.2845, 0.841], ["Si", 0.5151, 0.7711, 0.9436], ["Nd", 0.7468, 0.3783, 0.8746], ["Nd", 0.7017, 0.7918, 0.8245], ["O", 0.5267, 0.0251, 0.6071], ["O", 0.5419, 0.7358, 0.8585], ["O", 0.2267, 0.4638, 0.8814]]}, "structure_after_r2scan": {"lattice_angstrom": [[9.567, 5.524, 0.0], [-9.567, 5.524, 0.0], [0.0, 0.0, 49.353]], "sites_fractional": [["Ga", 0.0018, 0.5037, 0.5615], ["Ga", 0.1737, 0.836, 0.5713], ["Ga", 0.9938, 0.9986, 0.5709], ["Ga", 0.1681, 0.3326, 0.563], ["Ga", 0.3309, 0.661, 0.5697], ["Ga", 0.3297, 0.1673, 0.5699], ["Ga", 0.5043, 0.5012, 0.5622], ["Ga", 0.6622, 0.8383, 0.5727], ["Ga", 0.5018, 0.0075, 0.5709], ["Ga", 0.6679, 0.3324, 0.5686], ["Ga", 0.8404, 0.6695, 0.5717], ["Ga", 0.8331, 0.1716, 0.5708], ["N", 0.1693, 0.6689, 0.5552], ["N", 0.3349, 0.0043, 0.5561], ["N", 0.1618, 0.164, 0.5555], ["N", 0.3354, 0.4983, 0.5543], ["N", 0.495, 0.8339, 0.557], ["N", 0.5002, 0.3328, 0.5551], ["N", 0.6708, 0.6721, 0.5573], ["N", 0.8298, 0.0026, 0.5568], ["N", 0.6686, 0.1679, 0.5554], ["N", 0.8335, 0.5014, 0.5551], ["N", 0.0046, 0.8361, 0.557], ["N", 0.0031, 0.3361, 0.5549], ["Ga", 0.1692, 0.6699, 0.5156], ["Ga", 0.3341, 0.0001, 0.5169], ["Ga", 0.1657, 0.1637, 0.5158], ["Ga", 0.3335, 0.5012, 0.5145], ["Ga", 0.5004, 0.835, 0.5174], ["Ga", 0.4996, 0.3311, 0.5155], ["Ga", 0.6701, 0.6709, 0.5165], ["Ga", 0.8326, 0.0002, 0.5174], ["Ga", 0.6663, 0.1655, 0.5165], ["Ga", 0.8312, 0.5005, 0.5155], ["Ga", 0.0016, 0.8342, 0.5175], ["Ga", 0.9984, 0.3315, 0.5147], ["N", 0.0, 0.5, 0.5029], ["N", 0.1667, 0.8333, 0.5029], ["N", 0.0, 0.0, 0.5029], ["N", 0.1667, 0.3333, 0.5029], ["N", 0.3333, 0.6667, 0.5029], ["N", 0.3333, 0.1667, 0.5029], ["N", 0.5, 0.5, 0.5029], ["N", 0.6667, 0.8333, 0.5029], ["N", 0.5, 0.0, 0.5029], ["N", 0.6667, 0.3333, 0.5029], ["N", 0.8333, 0.6667, 0.5029], ["N", 0.8333, 0.1667, 0.5029], ["Ga", 0.0, 0.5, 0.4633], ["Ga", 0.1667, 0.8333, 0.4633], ["Ga", 0.0, 0.0, 0.4633], ["Ga", 0.1667, 0.3333, 0.4633], ["Ga", 0.3333, 0.6667, 0.4633], ["Ga", 0.3333, 0.1667, 0.4633], ["Ga", 0.5, 0.5, 0.4633], ["Ga", 0.6667, 0.8333, 0.4633], ["Ga", 0.5, 0.0, 0.4633], ["Ga", 0.6667, 0.3333, 0.4633], ["Ga", 0.8333, 0.6667, 0.4633], ["Ga", 0.8333, 0.1667, 0.4633], ["N", 0.1667, 0.6667, 0.4503], ["N", 0.3333, 1.0, 0.4503], ["N", 0.1667, 0.1667, 0.4503], ["N", 0.3333, 0.5, 0.4503], ["N", 0.5, 0.8333, 0.4503], ["N", 0.5, 0.3333, 0.4503], ["N", 0.6667, 0.6667, 0.4503], ["N", 0.8333, 1.0, 0.4503], ["N", 0.6667, 0.1667, 0.4503], ["N", 0.8333, 0.5, 0.4503], ["N", 0.0, 0.8333, 0.4503], ["N", 1.0, 0.3333, 0.4503], ["Ga", 0.1667, 0.6667, 0.4106], ["Ga", 0.3333, 1.0, 0.4106], ["Ga", 0.1667, 0.1667, 0.4106], ["Ga", 0.3333, 0.5, 0.4106], ["Ga", 0.5, 0.8333, 0.4106], ["Ga", 0.5, 0.3333, 0.4106], ["Ga", 0.6667, 0.6667, 0.4106], ["Ga", 0.8333, 1.0, 0.4106], ["Ga", 0.6667, 0.1667, 0.4106], ["Ga", 0.8333, 0.5, 0.4106], ["Ga", 0.0, 0.8333, 0.4106], ["Ga", 1.0, 0.3333, 0.4106], ["N", 0.0, 0.5, 0.3977], ["N", 0.1667, 0.8333, 0.3977], ["N", 0.0, 0.0, 0.3977], ["N", 0.1667, 0.3333, 0.3977], ["N", 0.3333, 0.6667, 0.3977], ["N", 0.3333, 0.1667, 0.3977], ["N", 0.5, 0.5, 0.3977], ["N", 0.6667, 0.8333, 0.3977], ["N", 0.5, 0.0, 0.3977], ["N", 0.6667, 0.3333, 0.3977], ["N", 0.8333, 0.6667, 0.3977], ["N", 0.8333, 0.1667, 0.3977], ["Ga", 0.0, 0.5, 0.358], ["Ga", 0.1667, 0.8333, 0.358], ["Ga", 0.0, 0.0, 0.358], ["Ga", 0.1667, 0.3333, 0.358], ["Ga", 0.3333, 0.6667, 0.358], ["Ga", 0.3333, 0.1667, 0.358], ["Ga", 0.5, 0.5, 0.358], ["Ga", 0.6667, 0.8333, 0.358], ["Ga", 0.5, 0.0, 0.358], ["Ga", 0.6667, 0.3333, 0.358], ["Ga", 0.8333, 0.6667, 0.358], ["Ga", 0.8333, 0.1667, 0.358], ["N", 0.1667, 0.6667, 0.345], ["N", 0.3333, 1.0, 0.345], ["N", 0.1667, 0.1667, 0.345], ["N", 0.3333, 0.5, 0.345], ["N", 0.5, 0.8333, 0.345], ["N", 0.5, 0.3333, 0.345], ["N", 0.6667, 0.6667, 0.345], ["N", 0.8333, 1.0, 0.345], ["N", 0.6667, 0.1667, 0.345], ["N", 0.8333, 0.5, 0.345], ["N", 0.0, 0.8333, 0.345], ["N", 1.0, 0.3333, 0.345], ["H", 0.3333, 1.0, 0.3244], ["H", 0.1667, 0.1667, 0.3244], ["H", 0.3333, 0.5, 0.3244], ["H", 0.5, 0.8333, 0.3244], ["H", 0.6667, 0.6667, 0.3244], ["H", 0.6667, 0.1667, 0.3244], ["H", 0.8333, 0.5, 0.3244], ["H", 0.0, 0.8333, 0.3244], ["H", 1.0, 0.3333, 0.3244], ["Ga", 0.0079, 0.4918, 0.9991], ["Ga", 0.163, 0.8305, 0.9979], ["Ga", 0.9963, 0.9956, 0.0084], ["Ga", 0.166, 0.3314, 0.0055], ["Ga", 0.3355, 0.6732, 0.998], ["Ga", 0.3229, 0.1617, 0.999], ["Ga", 0.5023, 0.4939, 0.9964], ["Ga", 0.6607, 0.8249, 0.9988], ["Ga", 0.4951, 0.0081, 0.9978], ["Ga", 0.6721, 0.3327, 0.9967], ["Ga", 0.8293, 0.6629, 0.9996], ["Ga", 0.8368, 0.1575, 0.9991], ["N", 0.1685, 0.6659, 0.0123], ["N", 0.3255, 0.9975, 0.0127], ["N", 0.1616, 0.1647, 0.0157], ["N", 0.3351, 0.5016, 0.0107], ["N", 0.5004, 0.8389, 0.0117], ["N", 0.4992, 0.3265, 0.0114], ["N", 0.6616, 0.6606, 0.0128], ["N", 0.8257, 0.9881, 0.0141], ["N", 0.6712, 0.166, 0.0116], ["N", 0.8393, 0.4982, 0.0116], ["N", 0.998, 0.8292, 0.0135], ["N", 0.9977, 0.3251, 0.0143], ["Ga", 0.1673, 0.6668, 0.0517], ["Ga", 0.3325, 0.9994, 0.0519], ["Ga", 0.1682, 0.1673, 0.0548], ["Ga", 0.3363, 0.5028, 0.052], ["Ga", 0.5001, 0.8352, 0.0515], ["Ga", 0.5009, 0.3327, 0.0511], ["Ga", 0.6659, 0.6658, 0.0519], ["Ga", 0.8298, 0.9985, 0.0535], ["Ga", 0.6666, 0.167, 0.0513], ["Ga", 0.8336, 0.4988, 0.0514], ["Ga", 0.0001, 0.8301, 0.0532], ["Ga", 0.9981, 0.3326, 0.0534], ["N", 0.0, 0.5, 0.0656], ["N", 0.1667, 0.8333, 0.0656], ["N", 0.0, 0.0, 0.0656], ["N", 0.1667, 0.3333, 0.0656], ["N", 0.3333, 0.6667, 0.0656], ["N", 0.3333, 0.1667, 0.0656], ["N", 0.5, 0.5, 0.0656], ["N", 0.6667, 0.8333, 0.0656], ["N", 0.5, 0.0, 0.0656], ["N", 0.6667, 0.3333, 0.0656], ["N", 0.8333, 0.6667, 0.0656], ["N", 0.8333, 0.1667, 0.0656], ["Ga", 0.0, 0.5, 0.1052], ["Ga", 0.1667, 0.8333, 0.1052], ["Ga", 0.0, 0.0, 0.1052], ["Ga", 0.1667, 0.3333, 0.1052], ["Ga", 0.3333, 0.6667, 0.1052], ["Ga", 0.3333, 0.1667, 0.1052], ["Ga", 0.5, 0.5, 0.1052], ["Ga", 0.6667, 0.8333, 0.1052], ["Ga", 0.5, 0.0, 0.1052], ["Ga", 0.6667, 0.3333, 0.1052], ["Ga", 0.8333, 0.6667, 0.1052], ["Ga", 0.8333, 0.1667, 0.1052], ["N", 0.1667, 0.6667, 0.1182], ["N", 0.3333, 1.0, 0.1182], ["N", 0.1667, 0.1667, 0.1182], ["N", 0.3333, 0.5, 0.1182], ["N", 0.5, 0.8333, 0.1182], ["N", 0.5, 0.3333, 0.1182], ["N", 0.6667, 0.6667, 0.1182], ["N", 0.8333, 1.0, 0.1182], ["N", 0.6667, 0.1667, 0.1182], ["N", 0.8333, 0.5, 0.1182], ["N", 0.0, 0.8333, 0.1182], ["N", 1.0, 0.3333, 0.1182], ["Ga", 0.1667, 0.6667, 0.1579], ["Ga", 0.3333, 1.0, 0.1579], ["Ga", 0.1667, 0.1667, 0.1579], ["Ga", 0.3333, 0.5, 0.1579], ["Ga", 0.5, 0.8333, 0.1579], ["Ga", 0.5, 0.3333, 0.1579], ["Ga", 0.6667, 0.6667, 0.1579], ["Ga", 0.8333, 1.0, 0.1579], ["Ga", 0.6667, 0.1667, 0.1579], ["Ga", 0.8333, 0.5, 0.1579], ["Ga", 0.0, 0.8333, 0.1579], ["Ga", 1.0, 0.3333, 0.1579], ["N", 0.0, 0.5, 0.1708], ["N", 0.1667, 0.8333, 0.1708], ["N", 0.0, 0.0, 0.1708], ["N", 0.1667, 0.3333, 0.1708], ["N", 0.3333, 0.6667, 0.1708], ["N", 0.3333, 0.1667, 0.1708], ["N", 0.5, 0.5, 0.1708], ["N", 0.6667, 0.8333, 0.1708], ["N", 0.5, 0.0, 0.1708], ["N", 0.6667, 0.3333, 0.1708], ["N", 0.8333, 0.6667, 0.1708], ["N", 0.8333, 0.1667, 0.1708], ["Ga", 0.0, 0.5, 0.2105], ["Ga", 0.1667, 0.8333, 0.2105], ["Ga", 0.0, 0.0, 0.2105], ["Ga", 0.1667, 0.3333, 0.2105], ["Ga", 0.3333, 0.6667, 0.2105], ["Ga", 0.3333, 0.1667, 0.2105], ["Ga", 0.5, 0.5, 0.2105], ["Ga", 0.6667, 0.8333, 0.2105], ["Ga", 0.5, 0.0, 0.2105], ["Ga", 0.6667, 0.3333, 0.2105], ["Ga", 0.8333, 0.6667, 0.2105], ["Ga", 0.8333, 0.1667, 0.2105], ["N", 0.1667, 0.6667, 0.2235], ["N", 0.3333, 1.0, 0.2235], ["N", 0.1667, 0.1667, 0.2235], ["N", 0.3333, 0.5, 0.2235], ["N", 0.5, 0.8333, 0.2235], ["N", 0.5, 0.3333, 0.2235], ["N", 0.6667, 0.6667, 0.2235], ["N", 0.8333, 1.0, 0.2235], ["N", 0.6667, 0.1667, 0.2235], ["N", 0.8333, 0.5, 0.2235], ["N", 0.0, 0.8333, 0.2235], ["N", 1.0, 0.3333, 0.2235], ["H", 0.3333, 1.0, 0.2441], ["H", 0.1667, 0.1667, 0.2441], ["H", 0.3333, 0.5, 0.2441], ["H", 0.5, 0.8333, 0.2441], ["H", 0.6667, 0.6667, 0.2441], ["H", 0.6667, 0.1667, 0.2441], ["H", 0.8333, 0.5, 0.2441], ["H", 0.0, 0.8333, 0.2441], ["H", 1.0, 0.3333, 0.2441], ["O", 0.883, 0.858, 0.913], ["O", 0.7237, 0.3104, 0.8072], ["Si", 0.0364, 0.8325, 0.8146], ["O", 0.8221, 0.2136, 0.6622], ["Nd", 0.709, 0.1573, 0.9383], ["O", 0.0321, 0.2518, 0.8112], ["Nd", 0.9128, 0.1203, 0.7708], ["Nd", 0.2998, 0.8707, 0.7861], ["Si", 0.6283, 0.1395, 0.8134], ["O", 0.8658, 0.2259, 0.606], ["O", 0.9359, 0.7489, 0.6616], ["Nd", 0.9875, 0.4337, 0.8053], ["O", 0.1613, 0.6558, 0.9147], ["O", 0.8556, 0.6571, 0.6075], ["O", 0.1129, 0.0997, 0.8613], ["Nd", 0.6033, 0.3995, 0.7049], ["Nd", 0.2126, 0.161, 0.6969], ["O", 0.4929, 0.089, 0.7934], ["O", 0.77, 0.3449, 0.7152], ["Nd", 0.921, 0.8781, 0.868], ["O", 0.0267, 0.7251, 0.7903], ["Nd", 0.34, 0.1034, 0.8716], ["O", 0.707, 0.055, 0.8012], ["O", 0.4754, 0.6513, 0.9191], ["O", 0.8164, 0.5346, 0.906], ["O", 0.5115, 0.4198, 0.9018], ["Nd", 0.0529, 0.0567, 0.9353], ["O", 0.6419, 0.8422, 0.6089], ["O", 0.3185, 0.1884, 0.6056], ["O", 0.3763, 0.5204, 0.8195], ["Nd", 0.7261, 0.6418, 0.6448], ["O", 0.9472, 0.4248, 0.8537], ["O", 0.6663, 0.3372, 0.6048], ["O", 0.2231, 0.5316, 0.7778], ["Nd", 0.4826, 0.6501, 0.6888], ["O", 0.3905, 0.8906, 0.7455], ["O", 0.6724, 0.4639, 0.7588], ["O", 0.9037, 0.315, 0.7644], ["O", 0.2344, 0.0493, 0.9135], ["Nd", 0.3241, 0.9325, 0.7041], ["O", 0.3723, 0.4085, 0.6992], ["O", 0.6594, 0.6175, 0.8429], ["O", 0.829, 0.669, 0.9633], ["O", 0.7917, 0.9802, 0.8592], ["O", 0.0389, 0.7749, 0.8449], ["Nd", 0.2189, 0.4861, 0.9267], ["Nd", 0.4583, 0.2683, 0.9373], ["O", 0.1855, 0.9788, 0.8095], ["Nd", 0.9668, 0.5977, 0.9413], ["O", 0.5868, 0.1222, 0.8453], ["Nd", 0.8861, 0.8575, 0.698], ["Nd", 0.8363, 0.3792, 0.6348], ["O", 0.0826, 0.2501, 0.916], ["O", 0.2914, 0.0461, 0.6615], ["O", 0.5022, 0.4773, 0.9601], ["Nd", 0.6732, 0.2504, 0.7577], ["Nd", 0.0965, 0.9214, 0.635], ["O", 0.5453, 0.912, 0.9259], ["Nd", 0.2115, 0.2034, 0.8167], ["Nd", 0.823, 0.7049, 0.7658], ["O", 0.5325, 0.1628, 0.9033], ["Nd", 0.4742, 0.1905, 0.6335], ["O", 0.1383, 0.8178, 0.9615], ["Nd", 0.4454, 0.523, 0.8671], ["Nd", 0.554, 0.4534, 0.8037], ["O", 0.2554, 0.1697, 0.9655], ["Nd", 0.4065, 0.8118, 0.6279], ["Nd", 0.3117, 0.8984, 0.9283], ["O", 0.0045, 0.0517, 0.6688], ["O", 0.6916, 0.3386, 0.9594], ["Si", 0.3189, 0.6108, 0.8043], ["O", 0.4441, 0.7714, 0.7964], ["O", 0.6521, 0.399, 0.6571], ["O", 0.6305, 0.6797, 0.7843], ["O", 0.0493, 0.471, 0.9637], ["O", 0.1178, 0.9302, 0.7124], ["O", 0.6859, 0.6306, 0.6962], ["Nd", 0.9967, 0.2455, 0.8712], ["O", 0.4797, 0.0519, 0.9625], ["O", 0.639, 0.7963, 0.9615], ["Nd", 0.2926, 0.4229, 0.7465], ["O", 0.3098, 0.612, 0.6048], ["O", 0.3632, 0.7076, 0.9602], ["O", 0.3316, 0.8925, 0.879], ["O", 0.725, 0.0739, 0.7374], ["Nd", 0.6829, 0.6292, 0.9274], ["Nd", 0.8792, 0.23, 0.7082], ["O", 0.3494, 0.3204, 0.7793], ["O", 0.0804, 0.2294, 0.7305], ["O", 0.8217, 0.8851, 0.7446], ["O", 0.2051, 0.8308, 0.6074], ["O", 0.9801, 0.9999, 0.6073], ["O", 0.8643, 0.127, 0.9641], ["O", 0.7969, 0.2088, 0.8949], ["O", 0.4238, 0.1681, 0.7117], ["O", 0.2094, 0.6423, 0.8211], ["O", 0.3817, 0.7883, 0.6732], ["Nd", 0.5841, 0.9662, 0.8779], ["O", 0.6997, 0.8277, 0.664], ["Nd", 0.5786, 0.8437, 0.7553], ["Nd", 0.1667, 0.6577, 0.8668], ["Nd", 0.8297, 0.0315, 0.6374], ["O", 0.4481, 0.6545, 0.7313], ["O", 0.9063, 0.8627, 0.8103], ["O", 0.4143, 0.3056, 0.8416], ["Si", 0.5087, 0.7689, 0.9421], ["Nd", 0.7294, 0.3584, 0.8753], ["Nd", 0.6546, 0.8086, 0.8243], ["O", 0.5084, 0.0303, 0.608], ["O", 0.4951, 0.7535, 0.8585], ["O", 0.2123, 0.4744, 0.8797]]}, "definitions": "The barrier for holes is the channel's valence edge less the insulator's, and that for electrons is the insulator's conduction edge less the channel's. By our own rule, the glass's valence edge passes over one filled level for every 20 anions, which in oxides usually puts it 0.2 to 0.7 eV under the highest, and with nitrogen can put it further. Its conduction edge passes over up to as many empty levels that are spread over fewer than ten atoms.", "run_times": ["r²SCAN and HSE06 on the channel's crystal in our DFT code (4 atoms): 11 s on 16 vCPUs (Intel Xeon).", "melt, quench and vibrations of the glass with PET-MAD, 6 runs (97 atoms): 2,297 to 3,322 s each on 4 vCPUs (AMD EPYC).", "r²SCAN relaxation of the glass in our DFT code, 6 runs (97 atoms): 269 to 788 s each on 16 vCPUs (Intel Xeon).", "levels of the glass in our DFT code, once with HSE06 and twice with dielectric-dependent PBE0, 6 runs (97 atoms): 354 to 674 s each on 16 vCPUs (Intel Xeon).", "melt and quench of the insulator on the channel with PET-MAD, 10 runs (279 atoms): 1,305 to 2,362 s each on 16 vCPUs (AMD EPYC).", "r²SCAN relaxation of the stack in our DFT code, 10 runs (369 atoms): 672 to 2,217 s each on 16 vCPUs (Intel Xeon)."]}